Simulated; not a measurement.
{"formula": "C30H28N4", "space_group": "P-1", "property": "effective masses", "method": {"name": "r²SCAN+rVV10 without spin–orbit coupling or phonons, as the bare bands' conductivity masses, averaged over each edge's carriers at 300 K", "program": "The DFT code and BoltzTraP2 26.3.1"}, "notes": ["A carrier's mass is the harmonic mean over directions.", "The distance to the next band is the least at one k-point, among the states within 0.1 eV of the edge.", "Coordinates of k are in the reciprocal axes of the conventional cell.", "The remaining notes are on the crystal's structure and ground state.", "In a crystal of molecules, the gap in r²SCAN+rVV10 was typically 35 to 45% narrower than by G₀W₀ in our tests."], "caution": "Some of these results are doubtful; see the notes after them.", "values": {"electron_mass_mₑ": 2.4, "electron_masses_by_direction_mₑ": {"at 16° from [01−1]": 1.2, "at 14° from a": 2.8, "at 32° from [111]": 15}, "electron_density_of_states_mass_mₑ": 3.7, "effective_density_of_conduction_states_at_300_K_per_cm3": 1.8e+20, "conduction_bottom_at": "zone-boundary point k = (0.5, 0, −0.5)", "distance_to_the_next_conduction_band_eV": 0.01, "hole_mass_mₑ": 5.5, "hole_masses_by_direction_mₑ": {"at 18° from [1−11]": 3.4, "at 13° from a": 5.6, "at 28° from [011]": 14}, "hole_density_of_states_mass_mₑ": 6.1, "effective_density_of_valence_states_at_300_K_per_cm3": 3.8e+20, "valence_top_at": "near k = (−0.07, 0.11, 0.46)", "distance_to_the_next_valence_band_eV": 0.01}, "structure": {"cell": {"a": 5.525, "b": 7.031, "c": 15.85, "alpha": 93.71, "beta": 98.22, "gamma": 111.69}, "sites": [["C", "2i", 0.0194, 0.0205, 0.1369], ["C", "2i", 0.0308, 0.545, 0.2293], ["C", "2i", 0.0517, 0.1587, 0.8151], ["C", "2i", 0.0832, 0.7084, 0.181], ["C", "2i", 0.1454, 0.3457, 0.0433], ["C", "2i", 0.1564, 0.4893, 0.7169], ["C", "2i", 0.1699, 0.9339, 0.9172], ["C", "2i", 0.2001, 0.6608, 0.6657], ["C", "2i", 0.2447, 0.1968, 0.7628], ["C", "2i", 0.2845, 0.1491, 0.1419], ["C", "2i", 0.2952, 0.3586, 0.7139], ["C", "2i", 0.2799, 0.7976, 0.4741], ["C", "2i", 0.3164, 0.9743, 0.42], ["C", "2i", 0.3491, 0.3141, 0.0947], ["C", "2i", 0.3935, 0.8799, 0.569], ["H", "2i", 0.0699, 0.7464, 0.6711], ["H", "2i", 0.0697, 0.6994, 0.4671], ["H", "2i", 0.1358, 0.4422, 0.2254], ["H", "2i", 0.1885, 0.4754, 0.0062], ["H", "2i", 0.226, 0.7322, 0.1384], ["H", "2i", 0.2036, 0.0648, 0.4387], ["H", "2i", 0.2397, 0.914, 0.3521], ["H", "2i", 0.279, 0.9667, 0.5916], ["H", "2i", 0.3495, 0.0939, 0.7585], ["H", "2i", 0.3786, 0.0337, 0.9257], ["H", "2i", 0.3795, 0.6988, 0.4528], ["H", "2i", 0.4374, 0.1212, 0.1839], ["H", "2i", 0.4396, 0.385, 0.6718], ["H", "2i", 0.4466, 0.5833, 0.9019], ["N", "2i", 0.1101, 0.7758, 0.9631], ["N", "2i", 0.3737, 0.709, 0.6176]], "relaxed_in": "r²SCAN+rVV10", "starting_structure": "a measured one from the Crystallography Open Database"}, "ground_state": {"method": "r²SCAN+rVV10", "program": "dft", "energy_above_hull_meV_per_atom": 174, "magnetic_order": "none"}, "notes_on_the_results": {"notes": ["HSE06 puts the valence top at zone-boundary point k = (0, 0, 0.5), so the holes' masses may differ from these.", "A check of the slopes at some points suggests that the interpolation makes the holes about 9% too heavy."], "on_the_method": {"known_error": "We have no test on crystals of molecules or on bands as narrow as its holes', whose masses depend strongly on the functional, and whose real carriers often hop as small polarons."}}, "run_times": {"this_property": ["r²SCAN+rVV10 single point with band energies, 6 runs (62 atoms, 24 k-points): from 9 s (bands at 1 k-point) to 69 s (bands at 320 k-points) on 16 vCPUs (Intel Xeon), summing to 4.2 min.", "BoltzTraP2, band interpolation and Boltzmann transport (62 atoms, 8 bands, 592 irreducible k-points): 7 s on 4 vCPUs (Intel Xeon).", "Together these used 68 vCPU-minutes."]}}